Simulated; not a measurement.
{"property": "core-level binding energies and their shifts (XPS)", "surface": "zinc-blende ZnS(110), with one H₂S for each top Zn, a third of them split into SH and H", "species": "What this step leaves on the surface.", "step": "First ligand exchange, on zinc-blende ZnS(110), with one H₂S for each top Zn, a third of them split into SH and H: SiMe₃(NMe₂) binds at S–H and loses NMe₂ as HNMe₂", "equation": "S–H* + SiMe₃(NMe₂) → S–SiMe₃* + HNMe₂", "notation": "A star marks what is bound to the surface. Me is methyl and NMe₂ is dimethylamido.", "molecules": ["SiMe₃(NMe₂), (dimethylamino)trimethylsilane (DMATMS)", "HNMe₂, dimethylamine"], "structure_from": "r²SCAN+rVV10 in our DFT code relaxed it, after a search with a learned potential. In that functional the step's energy is -0.45 eV, where a negative one is downhill. That doesn't show that the step occurs, and the product may have lower forms.", "series": ["Core levels after a step on several surfaces: SiMe₃(NMe₂) binds at X–H and loses NMe₂ as HNMe₂, changing the surface"], "slab": "The slab was cut from the bulk crystal, with 5 atomic layers and a bare, relaxed back. The lowest 2 are held. The top's arrangement is the lowest in DFT of several that annealing with the learned potential PET-MAD-S proposed. Here its cell has 30 Zn, 36 S, 20 H, Si and 3 C in all, on 1.22 nm², which makes 0.82 of the added species per nm². Its whole H₂S molecules would probably leave at the temperatures of deposition. The clean face is metastable, as a rearranged form of a slab of 78 atoms lies about 0.1 eV lower in r²SCAN+rVV10.", "definition": "A binding energy is the energy that takes one electron out of that atom's core shell, with the other electrons relaxed and the nuclei held, as in the main line of an X-ray photoelectron spectrum (XPS). It counts from the clean face's vacuum level, with the substrate's own lines held where they are on the clean face, as spectra are aligned in practice. A measured spectrum counts from the sample's Fermi level, and so lies several eV lower, so it's the distances between the lines here, the substrate's included, that compare with one. A shift is this line less the other, so that a positive one is a higher binding energy. Its initial-state part is the change in the depth of the shell's Kohn–Sham level without a hole, and its final-state part is the rest, which is negative where the hole is better screened. Satellites, multiplets and vibrations are left out.", "method": "Plane-wave PAW DFT in VASP 6.6.1, in r²SCAN, HSE06 and PBEsol, all on that one structure, with a cutoff of 450 eV, real-space projectors, Gaussian smearing of 0.05 eV, a shifted 2×2 mesh, and the Coulomb kernel cut off across the vacuum. The PAW files are Zn, S_GW, H, Si_GW and C. Each energy is the difference of two self-consistent total energies, with and without the hole (ΔSCF). The hole is spherical and has no spin, and the rest of the core is frozen. The runs have no spin. The electron leaves the slab. Our own classical correction turns the thin slab, with a hole in every cell, into a thick solid with one hole. It treats the hole as a charge in a layered dielectric (after Komsa and Pasquarello, Phys. Rev. Lett. 110, 095505, 2013), whose permittivity is the slab's own answer to a field in r²SCAN. With a hole the bands' fillings are held, with few or no empty bands, so VASP's warnings of too few bands and of their order are expected. The energy is minimised until a step gains under 3 meV, or for at most 16 steps (twice, if those still gain over 30), in PBEsol from the ground state's orbitals, and then in each other functional from the last one's. That aims at the state which grows out of the ground state, though where the hole pulls an empty level down, electrons can drift into it. HSE06 took one point of that mesh, plus r²SCAN's change from there to the whole mesh. Charges are Bader's, from critic2, and count the hole's own. They're only a rough guide to a shift, since a hole makes its atom's basin swell, and the border between two atoms of one element moves easily. So a species' gain of Bader electrons overstates what the hole draws from the slab, most of all where its atom is bonded to the surface. A bond here is a distance within about 0.4 Å of the sum of two covalent radii. For H that is 0.3 Å, so a line's fragment may be named without an H that bridges to the surface.", "scale": "The calculation gives only differences, so each functional is made to match one measured line of each element, which no shift depends on: Si 2p3/2 at 107.1 eV in SiH4 gas (our estimate from the 107.3 eV that Ozaki et al., 2016 give for Si 2p, which we take for the doublet's centre); C 1s at 290.84 eV in CH4 gas (as given by Wang and Chong, 2025); S 2p3/2 at 170.2 eV in H2S gas (as given by Jolly, 1980); Zn 2p3/2 at 1021.8 eV from the Fermi level in zinc (as given by the X-Ray Data Booklet), with HSE06 made to match r²SCAN on ZnMe2 gas instead. ", "known_errors": "Our lab check was on bare and ended faces of Si, Ge, diamond and SiC, small organic molecules on Si and Ge, and bare III–V faces. r²SCAN missed 31 measured shifts between two lines of one element in one sample by 0.12 eV on average, or 25% of their mean size (HSE06 by 0.12 eV and PBEsol by 0.14 eV), and by 0.6 at most, and had the right sign in 24 of the 25 of 0.2 eV or more. It missed 6 distances between lines of unlike elements by 0.17 eV on average, or 0.06% (HSE06 by 0.16 eV and PBEsol by 0.24 eV), and by 0.3 at most. In a change of those from one species or surface to another it missed by 0.23 eV, or 25% of the changes' mean size. That met our own marks. It had no case like this one, with such a species on this sort of substrate, so these values' errors may be larger. The scale of Zn is set in a metallic crystal, and carries over to other materials less well. On such scales r²SCAN's binding energies of gases were off from measurements by -0.1 to +0.1 eV for Sn, -1.2 to -0.3 eV for Ti, -1.1 to -0.3 eV for Cr, +0.3 to +0.4 eV for Fe and +0.2 to +0.9 eV for Co (at most 0.3%), and no other element was tested. A distance between such a line and another element's has that error too, and shifts between like compounds should be surer. On the molecules by which we chose the PAW files, r²SCAN's shifts differed on average from those of all-electron PySCF, whose whole core relaxes, by 0.18 eV for Si (7%; 6 molecules; 0.11 eV in the final-state part alone), 0.05 eV for C (1%; 10 molecules; 0.03 eV in the final-state part alone), 0.29 eV for S (6%; 6 molecules; 0.05 eV in the final-state part alone) and 0.14 eV for Zn (6%; 3 molecules; 0.29 eV in the final-state part alone). In tests on a few insulators and semiconductors, a line moved by 0.03 eV on average and 0.16 at most with the holes twice as far apart, at the same coverage (21 holes, in PBEsol); by 0.03 eV on average and 0.10 at most with a thicker slab (9 holes, in PBEsol); by 0.01 eV on average and 0.08 at most with a finer k-mesh (15 holes, in PBEsol); by 0.03 eV on average and 0.13 at most with a cutoff of 600 eV and exact projectors (9 holes, in r²SCAN). Between our thin slabs of one compound, the distance of the substrate's own lines from each other varies by up to about 0.4 eV (0.7 in SrTiO₃). No shift of a surface species from a free molecule was checked against measurements, and such a one also has the error of the face's vacuum level. The lines are for this coverage, and include the field of the species in the other cells. In three PBEsol tests outside metals, a quarter of the coverage moved a line by 0.14 to 0.37 eV, or 14 to 27% of the species' change to the vacuum level. A line also depends on its structure: bonds 0.02 Å shorter moved one molecule's Hf 4f by 0.22 eV.", "substrate": {"about": "Its own lines are of a hole on one atom near the clean slab's middle, which is only 6 Å under its outermost atoms, moved by their initial-state shifts to the mean of that element's atoms there.", "binding_energy_eV": {"Zn 2p3/2": {"r²SCAN": 1026.57, "HSE06": 1026.63, "PBEsol": 1026.46}, "S 2p3/2": {"r²SCAN": 166.37, "HSE06": 166.36, "PBEsol": 166.47}}, "electronic_permittivity_in_the_slab's_middle_in_r²SCAN": 5.4, "change_of_the_vacuum_level_from_the_clean_face's_in_r²SCAN_eV": -0.4}, "lines": [{"line": "Si 2p3/2", "atom": "Si1", "which_is": "Si in C3H9Si, bonded to 3 C, and to S of the surface", "atoms_like_it_with_itself": 1, "bond_lengths_ang": {"C": [1.85, 1.86, 1.86], "surface S": [2.22]}, "height_over_the_clean_face's_outermost_heavy_atom_ang": 1.8, "binding_energy_eV": {"r²SCAN": 105.89, "HSE06": 105.94, "PBEsol": 105.82}, "shifts": [{"from": "free SiMe3(NMe2)'s Si bonded to N and 3 C", "eV": {"r²SCAN": 0.03, "HSE06": 0.06, "PBEsol": -0.03}, "initial-state_part_in_r²SCAN_eV": 1.34, "final-state_part_in_r²SCAN_eV": -1.31}], "in_r²SCAN": {"bader_charge_without_and_with_the_hole_e": [2.73, 1.65], "species'_gain_of_bader_electrons_with_the_hole": 0.58, "correction_for_the_hole's_images_already_included_eV": 3.01}}, {"line": "C 1s", "atom": "C2", "which_is": "C in C3H9Si, bonded to 3 H and Si", "atoms_like_it_with_itself": 3, "bond_lengths_ang": {"H": [1.09, 1.09, 1.09], "Si": [1.86]}, "height_over_the_clean_face's_outermost_heavy_atom_ang": 1.8, "binding_energy_eV": {"r²SCAN": 289.17, "HSE06": 289.21, "PBEsol": 289.15}, "shifts": [{"from": "free SiMe3(NMe2)'s C bonded to 3 H and Si", "eV": {"r²SCAN": -0.51, "HSE06": -0.48, "PBEsol": -0.59}, "initial-state_part_in_r²SCAN_eV": 0.76, "final-state_part_in_r²SCAN_eV": -1.27}], "in_r²SCAN": {"bader_charge_without_and_with_the_hole_e": [-0.74, -1.42], "species'_gain_of_bader_electrons_with_the_hole": 0.13, "range_of_the_like_atoms'_initial-state_shifts_from_this_one_eV": [-0.14, 0.08], "correction_for_the_hole's_images_already_included_eV": 3.03}}, {"line": "S 2p3/2", "atom": "S3", "which_is": "surface S bonded to H and Zn, and to Si of the species", "atoms_like_it_with_itself": 1, "bond_lengths_ang": {"H": [1.35], "Zn": [2.45], "species Si": [2.22]}, "height_over_the_clean_face's_outermost_heavy_atom_ang": -0.1, "binding_energy_eV": {"r²SCAN": 168.02, "HSE06": 168.05, "PBEsol": 167.96}, "shifts": [{"from": "the substrate's own line", "eV": {"r²SCAN": 1.65, "HSE06": 1.69, "PBEsol": 1.48}, "initial-state_part_in_r²SCAN_eV": 0.86, "final-state_part_in_r²SCAN_eV": 0.79}], "in_r²SCAN": {"bader_charge_without_and_with_the_hole_e": [-0.65, -0.45], "correction_for_the_hole's_images_already_included_eV": 2.77}}], "agreement_of_the_functionals": {"shifts_whose_sign_they_agree_on": 2, "shifts_whose_sign_they_disagree_on": 0, "other_shifts_within_0.1_eV_of_zero_in_one_or_more": 1, "their_mean_span": "0.14 eV, or 19% of the shifts' mean size"}, "clean_face's_top_atoms'_binding_energies_in_r²SCAN_eV": ["S bonded to 2 H and Zn, 0.1 Å deep: 168.48", "S bonded to H and Zn, 0.0 Å deep: 166.49", "S bonded to H and 3 Zn, 2.2 Å deep: 167.68", "S bonded to 3 Zn, 1.9 Å deep: 166.10", "S bonded to 4 Zn, 3.8 Å deep: 166.49"], "structure": {"about": "In Å, with z along the outward normal. The atoms with lines are numbered, and the rest of the species and the slab's nearest atoms follow.", "cell_ang": [[11.391, 0.0, 0.0], [0.0, 10.739, 0.0], [0.0, 0.0, 24.0]], "atoms": ["Si1 0.00 0.00 0.00", "C2 -1.52 -1.07 0.02", "S3 0.16 1.08 -1.93", "H -1.59 -1.69 -0.88", "H -1.49 -1.73 0.89", "H -2.43 -0.47 0.08", "C 1.57 -0.98 0.13", "H 1.51 -1.62 1.02", "H 2.43 -0.33 0.23", "H 1.73 -1.63 -0.73", "C -0.11 1.33 1.29", "H 0.77 1.99 1.26", "H -0.16 0.89 2.29", "H -1.00 1.95 1.16", "H -1.08 1.62 -1.96", "H -0.86 -3.42 -2.38", "Zn 0.01 -0.44 -3.84", "H 1.08 -3.46 -2.43", "H 1.92 3.04 -2.87", "S -1.92 -1.69 -3.70", "S 3.92 1.00 -1.80", "H -3.40 -3.27 -2.41", "S 7.36 1.02 -1.85", "S 1.90 -1.71 -3.70", "S 0.09 -4.28 -1.92"]}, "run_times": ["the ground state of a slab in VASP, in PBEsol and then r²SCAN, with its answer to a field (90 atoms): 543 s on 16 vCPUs (AMD EPYC).", "the ground state of a slab in VASP, in PBEsol and then r²SCAN and then HSE06 (90 atoms): 1,023 s on 16 vCPUs (AMD EPYC).", "a core hole of a slab in VASP, in PBEsol and then r²SCAN, 3 runs (90 atoms): 410 to 462 s each on 16 vCPUs (AMD EPYC, Intel Xeon).", "a core hole of a slab in VASP, in PBEsol and then r²SCAN and then HSE06, 3 runs (90 atoms): 733 to 1,090 s each on 16 vCPUs (AMD EPYC, Intel Xeon)."]}